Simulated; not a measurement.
{"formula": "Sr2CaWN4", "space_group": "Pmn2_1", "property": "Bader charges", "method": {"name": "r²SCAN, with Bader's analysis of the density", "program": "our DFT code", "known_error": "In our tests on over 100 crystals, our DFT code's and VASP's mean charges of an element differed by 0.01 e in the median, and by about 0.3 e at most, in perchlorates, where our DFT code's match a calculation with all the electrons."}, "notes": ["Sites are numbered by element in the order of the structure's list, and are given only where an element's atoms differ by 0.05 e or more.", "A Bader charge is not an oxidation state: in a salt it's usually smaller, and in an alloy it also counts how the atoms share the space.", "Our own script averages the atoms' charges, and gives any maximum of the density on a bond between two like atoms of a non-metal or metalloid to those atoms.", "The values leave out spin–orbit coupling.", "The remaining notes are on the crystal's structure and ground state.", "The gap in r²SCAN is typically 20 to 30% too narrow, by our tests."], "structure": {"cell": {"a": 7.669, "b": 6.862, "c": 5.637}, "sites": [["Sr", "4b", 0.2443, 0.1762, 0], ["Ca", "2a", 0, 0.3563, 0.4923], ["W", "2a", 0, 0.6703, 0.9682], ["N", "2a", 0, 0.4103, 0.0739], ["N", "2a", 0, 0.6605, 0.6416], ["N", "4b", 0.2099, 0.8042, 0.044]], "relaxed_in": "r²SCAN", "starting_structure": "a calculated one from the Alexandria database"}, "values": {"mean_charges_e": {"Sr": 1.48, "Ca": 1.49, "W": 2.38, "N": -1.71}, "charges_of_unlike_sites_e": {"N1": -1.71, "N2": -1.63, "N3": -1.74}, "mean_basin_volumes_Å3": {"Sr": 19.3, "Ca": 14.3, "W": 13.2, "N": 20.5}}, "ground_state": {"method": "r²SCAN", "program": "our DFT code", "energy_above_hull_meV_per_atom": 55, "magnetic_order": "none"}, "run_times": {"this_property": ["Our DFT code, r²SCAN single point with Bader charges (16 atoms, 144 k-points): 34 s on 4 vCPUs (AMD EPYC)."]}}